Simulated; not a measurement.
{"formula": "K2SnCl6", "space_group": "P2_1/c", "property": "electronic permittivity and Born charges", "method": {"name": "HSE06 perturbation theory, with the ions held, on the structure from r²SCAN+rVV10", "program": "dft", "known_error": "In our tests of HSE06 on 19 crystals without moments, the electronic permittivity was typically 2% from the measured one, and at worst 35% too low."}, "notes": ["The indices and the reflectance, at normal incidence, hold well below the gap and above the vibrations, and the polarisability is by Clausius and Mossotti's relation. A single permittivity is a mean over directions, and the single index and the reflectance follow from the mean electronic permittivity. The principal indices are listed lowest first, and the birefringence is their spread.", "Tensors have x along a and y in the plane of a and b, and a Born tensor is that of the atom at its site's listed position, with a row for each direction of the field. An element's sites are numbered in the structure's order.", "The structure's stability wasn't tested in HSE06.", "The values leave out spin–orbit coupling.", "The remaining notes are on the crystal's structure and ground state.", "The gap of a halide in r²SCAN+rVV10 is typically 25 to 35% too narrow, by our tests."], "caution": "Some of these results are doubtful; see the notes after them.", "values": {"electronic_permittivity": 2.76, "refractive_index": 1.66, "principal_refractive_indices": [1.661, 1.662, 1.663], "birefringence": 0.002, "reflectance_below_the_gap": 0.062, "electronic_polarisability_Å3_per_formula_unit": 21.5, "electronic_permittivity_tensor": [[2.76, 0, 0], [0, 2.76, 0], [0, 0, 2.76]], "born_charges_e": [{"site": "K", "mean": 1.23, "tensor": [[1.22, -0.04, 0.03], [-0.05, 1.21, -0.04], [-0.01, -0.05, 1.24]]}, {"site": "Sn", "mean": 3.56, "tensor": [[3.56, -0.01, 0.04], [0, 3.56, 0], [0.02, 0.02, 3.54]]}, {"site": "Cl1", "mean": -0.99, "tensor": [[-0.8, -0.01, 0.11], [-0.02, -0.75, -0.01], [0.14, -0.03, -1.44]]}, {"site": "Cl2", "mean": -1.01, "tensor": [[-0.97, 0.35, -0.09], [0.32, -1.26, 0.09], [-0.07, 0.06, -0.79]]}, {"site": "Cl3", "mean": -1.0, "tensor": [[-1.23, -0.3, -0.07], [-0.34, -0.99, -0.07], [-0.07, -0.06, -0.79]]}]}, "measured": ["Measured on K2SnCl6 (Fm-3m): refractive index 1.6717 (single crystal, at 486.1 nm).", "Measured on K2SnCl6 (cubic, Fm-3m): refractive index 1.657 (at 589 nm)."], "structure": {"cell": {"a": 6.971, "b": 7.027, "c": 12.095, "beta": 124.76}, "sites": [["K", "4e", 0.2633, 0.044, 0.7514], ["Sn", "2a", 0, 0, 0], ["Cl", "4e", 0.1887, 0.0006, 0.2431], ["Cl", "4e", 0.2287, 0.7197, 0.0237], ["Cl", "4e", 0.3086, 0.2065, 0.0293]], "relaxed_in": "r²SCAN+rVV10", "starting_structure": "a calculated one from the Materials Project"}, "ground_state": {"method": "r²SCAN+rVV10", "program": "dft", "energy_above_hull_meV_per_atom": 0, "magnetic_order": "none"}, "notes_on_the_results": {"notes": ["Those differ slightly, which adds to the error of any difference between the runs, and can by itself fail a check.", "The field's k-mesh was a little too coarse. So HSE06's response is corrected by two thirds of the change that r²SCAN shows from that mesh to a converged one, since HSE06's electronic permittivity changed by about that share in our tests. Uncorrected, the mean electronic permittivity is 2.74."]}, "run_times": {"this_property": ["HSE06 single point (18 atoms, 6 k-points): 13 s on 16 vCPUs (Intel Xeon).", "HSE06 DFPT permittivity and Born charges with their ground state (18 atoms, 6 k-points): 8.6 min on 16 vCPUs (Intel Xeon).", "r²SCAN DFPT permittivity and Born charges with their ground state (18 atoms, 6 k-points): 32 s on 16 vCPUs (AMD EPYC).", "r²SCAN DFPT permittivity and Born charges with their ground state (18 atoms, 24 k-points, further k-points of its own for the field's response): 17 s on 16 vCPUs (AMD EPYC).", "Together these used 2.6 vCPU-hours."]}}